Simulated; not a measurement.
{"material": "amorphous Sn₇₈Al₂₂ oxide", "family": "amorphous oxide semiconductors", "design": {"base": "Sn", "second": "Al", "second_percent": 22, "third": null, "third_percent": 0, "fourth": null, "fourth_percent": 0}, "nominal_atomic_percent": {"Al": 7.61, "O": 65.4, "Sn": 26.99}, "method": "One cell of this glass, which learned potentials quenched from the melt and DFT then relaxed. One cell's values scatter about the glass's. Springs kept the hot anions from pairing. So fast a quench leaves more disorder than a real glass has, and the composition may really crystallise or unmix. VASP then calculated the cells in r²SCAN+rVV10 at one k-point, without spin. A cell counts as relaxed if no force is over 0.15 eV/Å. A learned potential proposes how the ions follow a strain or a field, and directions in which it slides are pinned. That can leave one cell's modulus a fifth too high. The moduli are Voigt's averages, an upper bound. Neighbours are counted within 1.32 times the cation's usual distance to its three nearest anions, and their means are over the cations. The mean bond length averages each kind of bond's median. The formation energy is from the elements' crystals and molecules, whose runs had their own cutoff and k-meshes, with no correction. The electrons' responses are plain r²SCAN's. ε∞ is from our DFT code, by perturbation theory on a 3×3×3 mesh, with the cells as VASP had relaxed them. The ions' part of κ is VASP's, with Born charges from a finite field at one k-point. The spectrum is VASP's, of independent electrons on a 3×3×3 mesh, with the empty bands raised by HSE06's shift. Tauc's line is fitted where α is 30,000 to 200,000 per cm, and no gap is given where it ends well below the cells' lowest transitions. The index is at 633 nm, from our DFT code's ε∞, with that spectrum's dispersion.", "check_against_measurements": {"summary": "Against measurements on dense films and bulk glasses of oxides and oxynitrides, this method's mean error, and its root-mean-square error in a change, were: density 1% low and 5% (45 cases); Young's modulus 18% low and 21% (29 cases); index 1% high and 3% (34 cases); dielectric constant κ 3% low and 37% (76 cases); Tauc gap 13% low and 23% (31 cases, and 1 with no value). Over amorphous materials of all sorts, they were 1% high and 2% for 50 bond lengths, and 1% high and 13% for 53 coordination numbers. No formation energy or thermal conductivity was compared. Those cases had ε∞ from VASP's finite field at one k-point, so the index and κ with our DFT code's ε∞ haven't been compared with measurements.", "properties": {"density": {"bar": "met", "least_change_taken_as_resolved": "12%"}, "Young's modulus": {"bar": "missed, with an error in a change of 21% (23% among films), against a bar of 11% and 64% for predicting no change", "least_change_taken_as_resolved": "26%"}, "refractive index": {"bar": "missed, with an error in a change of 4.1% among films, against a bar of 3.5% and 19% for predicting no change", "least_change_taken_as_resolved": "7%"}, "dielectric constant κ": {"bar": "missed, with an error in a change of 37% (45% among films), against a bar of 15% and 90% for predicting no change", "least_change_taken_as_resolved": "57%"}, "mean bond length": {"bar": "missed, with an error in a change of 2.7% among films, against a bar of 2% and 22% for predicting no change", "least_change_taken_as_resolved": "4%"}, "mean coordination number": {"bar": "missed, with an error in a change of 13% (15% among films), against a bar of 10% and 69% for predicting no change", "least_change_taken_as_resolved": "17%"}}}, "atoms_in_the_cell": {"Al": 8, "O": 66, "Sn": 27}, "density_g_per_cm3": 5.856, "youngs_modulus_gpa": 135.285, "mean_coordination": 5.429, "mean_bond_length_angstrom": 2.017, "formation_energy_ev_per_atom": -2.014, "static_dielectric_constant": 12.214, "refractive_index": 2.025, "tauc_gap_ev": 2.472, "bulk_modulus_gpa": 117.392, "shear_modulus_gpa": 51.717, "electronic_dielectric_constant": 3.928, "hse06_gap_between_levels_at_gamma_ev": 2.388, "failures": [], "structure_from_the_learned_potential": {"cubic_cell_side_angstrom": 10.832, "positions_angstrom": {"Al": [[7.444, 3.027, 1.73], [2.417, 0.894, 0.074], [3.608, 0.121, 8.354], [8.997, 4.668, 3.497], [7.477, 10.63, 1.289], [4.398, 7.315, 5.378], [5.865, 1.279, 6.518], [10.375, 4.685, 6.093]], "O": [[5.283, 7.936, 9.396], [2.643, 3.135, 6.896], [5.658, 0.148, 0.996], [3.84, 5.755, 8.51], [2.992, 1.846, 1.336], [1.158, 0.668, 4.785], [2.91, 8.224, 5.02], [1.774, 7.1, 7.507], [0.855, 5.748, 5.312], [7.085, 9.129, 0.27], [5.613, 7.282, 4.088], [2.975, 6.594, 2.972], [6.788, 1.589, 4.976], [8.44, 3.983, 8.953], [4.467, 4.583, 3.352], [5.225, 10.413, 8.927], [7.198, 9.909, 2.922], [1.833, 3.129, 4.223], [0.55, 5.306, 2.657], [6.952, 6.567, 1.973], [9.227, 10.224, 0.671], [7.396, 3.98, 3.354], [3.754, 5.655, 5.667], [2.367, 4.445, 1.035], [6.594, 10.428, 6.373], [8.522, 4.408, 6.297], [6.991, 4.097, 0.344], [1.068, 0.759, 7.551], [4.08, 0.746, 6.755], [10.64, 8.971, 6.654], [4.878, 5.674, 0.388], [0.082, 2.237, 1.839], [2.846, 1.428, 9.303], [9.504, 1.174, 8.948], [0.67, 8.327, 3.882], [1.246, 8.349, 1.497], [0.356, 2.663, 10.261], [4.49, 3.406, 9.248], [10.413, 5.536, 10.659], [3.195, 10.085, 0.262], [10.068, 3.717, 4.494], [6.839, 2.007, 7.943], [6.207, 4.943, 7.92], [8.086, 1.575, 0.912], [5.915, 2.309, 2.305], [4.425, 8.221, 1.666], [10.119, 5.974, 7.5], [9.132, 4.243, 1.705], [4.199, 1.8, 4.153], [9.214, 0.937, 3.498], [8.413, 9.533, 8.513], [9.133, 0.911, 6.31], [9.079, 6.435, 3.679], [10.698, 3.271, 7.16], [2.286, 7.109, 10.051], [2.606, 9.474, 8.627], [4.739, 8.177, 6.855], [5.277, 3.105, 6.1], [0.85, 0.069, 10.719], [8.533, 8.871, 4.849], [10.731, 8.247, 9.577], [7.31, 7.415, 6.944], [3.405, 10.375, 3.298], [1.68, 4.513, 9.095], [9.22, 7.513, 1.215], [8.103, 6.752, 9.672]], "Sn": [[1.044, 7.773, 5.783], [4.919, 6.287, 2.238], [2.703, 8.627, 2.95], [3.531, 7.684, 8.382], [10.144, 10.562, 7.601], [3.398, 4.862, 10.278], [8.785, 2.581, 7.478], [8.001, 10.8, 4.746], [5.729, 3.169, 4.136], [7.49, 7.895, 3.498], [0.59, 6.28, 9.005], [9.977, 1.183, 0.165], [10.693, 7.176, 2.514], [2.39, 5.001, 4.013], [5.094, 9.305, 0.019], [8.288, 5.73, 0.54], [0.454, 4.064, 0.961], [4.286, 4.389, 7.196], [2.721, 1.628, 5.477], [6.459, 9.013, 7.783], [8.042, 5.809, 7.748], [8.839, 8.639, 10.267], [6.473, 3.515, 9.313], [0.019, 1.963, 3.835], [4.388, 0.955, 2.324], [1.318, 2.577, 8.408], [1.566, 9.011, 10.452]]}}, "structure_relaxed_by_dft": {"cubic_cell_side_angstrom": 10.828, "positions_angstrom": {"Al": [[7.44, 3.033, 1.724], [2.418, 0.886, 0.075], [3.611, 0.119, 8.349], [8.986, 4.668, 3.506], [7.474, 10.637, 1.287], [4.397, 7.313, 5.375], [5.86, 1.287, 6.521], [10.374, 4.684, 6.091]], "O": [[5.28, 7.926, 9.396], [2.647, 3.134, 6.901], [5.657, 0.151, 0.993], [3.845, 5.756, 8.511], [2.986, 1.838, 1.342], [1.156, 0.653, 4.782], [2.907, 8.217, 5.013], [1.771, 7.102, 7.506], [0.849, 5.745, 5.312], [7.084, 9.127, 0.271], [5.616, 7.276, 4.091], [2.971, 6.589, 2.963], [6.795, 1.602, 4.982], [8.436, 3.976, 8.95], [4.466, 4.58, 3.359], [5.225, 10.405, 8.924], [7.181, 9.907, 2.919], [1.833, 3.124, 4.229], [0.56, 5.306, 2.656], [6.949, 6.573, 1.96], [9.223, 10.223, 0.672], [7.386, 3.985, 3.35], [3.745, 5.655, 5.669], [2.367, 4.429, 1.035], [6.589, 10.432, 6.37], [8.516, 4.414, 6.286], [7.0, 4.104, 0.34], [1.073, 0.77, 7.534], [4.081, 0.743, 6.753], [10.639, 8.982, 6.639], [4.881, 5.651, 0.393], [0.078, 2.231, 1.844], [2.843, 1.42, 9.3], [9.5, 1.177, 8.944], [0.659, 8.324, 3.882], [1.248, 8.347, 1.494], [0.352, 2.668, 10.256], [4.488, 3.395, 9.252], [10.414, 5.534, 10.66], [3.195, 10.074, 0.258], [10.062, 3.712, 4.494], [6.834, 2.001, 7.945], [6.206, 4.941, 7.922], [8.084, 1.581, 0.911], [5.914, 2.309, 2.301], [4.426, 8.213, 1.663], [10.115, 5.969, 7.499], [9.131, 4.246, 1.713], [4.196, 1.794, 4.158], [9.21, 0.916, 3.489], [8.409, 9.534, 8.508], [9.141, 0.915, 6.296], [9.073, 6.433, 3.673], [10.695, 3.274, 7.161], [2.286, 7.101, 10.056], [2.608, 9.472, 8.621], [4.738, 8.18, 6.849], [5.274, 3.105, 6.104], [0.848, 0.067, 10.713], [8.526, 8.863, 4.846], [10.725, 8.249, 9.569], [7.309, 7.415, 6.937], [3.389, 10.373, 3.29], [1.682, 4.514, 9.092], [9.225, 7.515, 1.211], [8.106, 6.75, 9.664]], "Sn": [[1.042, 7.77, 5.779], [4.918, 6.28, 2.235], [2.707, 8.619, 2.942], [3.53, 7.682, 8.375], [10.147, 10.566, 7.6], [3.394, 4.86, 10.277], [8.781, 2.578, 7.468], [7.988, 10.795, 4.742], [5.724, 3.166, 4.136], [7.487, 7.896, 3.488], [0.589, 6.275, 9.005], [9.976, 1.185, 0.169], [10.694, 7.173, 2.51], [2.388, 5.0, 4.018], [5.097, 9.3, 0.019], [8.288, 5.734, 0.542], [0.452, 4.06, 0.968], [4.28, 4.388, 7.198], [2.714, 1.626, 5.481], [6.457, 9.013, 7.778], [8.039, 5.808, 7.745], [8.836, 8.639, 10.263], [6.468, 3.509, 9.313], [0.011, 1.952, 3.842], [4.389, 0.954, 2.326], [1.318, 2.579, 8.408], [1.564, 9.003, 10.444]]}}, "run_times": ["melt and quench on the learned potential PET-MAD-S 1.6, 6 runs (101 to 104 atoms): 5,962 to 11,098 s each on 4 vCPUs (AMD EPYC).", "r²SCAN response to a field in our DFT code, 4 runs (101 to 104 atoms): 27 to 30 s each on one H100."]}